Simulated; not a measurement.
{"formula": "RuTe8Cl2", "space_group": "C2/c", "property": "refractive index and optical absorption", "method": {"name": "r²SCAN+rVV10 by independent particles, moved to HSE06's gap, without excitons, local fields, phonons or spin–orbit coupling", "program": "dft"}, "notes": ["The onsets share the error of HSE06's gap. In our tests on 13 compounds of Ru, Rh or Os without moments, to which it gave under 2.3 eV, HSE06's gap was always wider than the measured one, by 0.35 eV on average.", "Coordinates of k are in the reciprocal axes of the conventional cell."], "caution": "Some of these results are doubtful; see the notes after them.", "values": {"refractive_index_at_long_wavelengths": 3.62, "electronic_permittivity": 13.1, "refractive_index_at_589_nm": 4.41, "refractive_index_at_589_nm_by_polarisation": {"along b": 3.71, "along a": 4.57, "perpendicular to the ab plane": 4.88}, "birefringence_at_long_wavelengths": 0.367, "birefringence_at_589_nm": 1.168, "abbe_number": null, "onset_of_direct_absorption_at_1_per_μm_eV": 1.2, "onset_above_band_gap_eV": 0.49, "onset_of_direct_absorption_at_10_per_μm_eV": 1.73, "direct_absorption_at_589_nm_per_μm": 21, "efficiency_of_an_ideal_solar_cell_0.5_μm_thick_by_direct_absorption_percent": 17.2}, "structure": {"cell": {"a": 9.225, "b": 14.506, "c": 10.558, "beta": 113.27}, "sites": [["Ru", "4a", 0, 0, 0], ["Te", "8f", 0.0616, 0.1539, 0.1469], ["Te", "8f", 0.1323, 0.1125, 0.7116], ["Te", "8f", 0.1499, 0.3583, 0.6331], ["Te", "8f", 0.228, 0.4812, 0.0292], ["Cl", "4c", 0.25, 0.25, 0], ["Cl", "4e", 0, 0.4087, 0.25]], "relaxed_in": "r²SCAN+rVV10", "starting_structure": "a calculated one from the Materials Project"}, "ground_state": {"method": "r²SCAN+rVV10", "program": "dft", "energy_above_hull_meV_per_atom": 14, "magnetic_order": "none"}, "notes_on_the_results": {"notes": ["The shift to HSE06's gap, of 0.41 eV, is probably set by d or f levels. It would then be false for the other transitions, and this spectrum far from the real one.", "Every transition is moved up by 0.41 eV, which makes the least direct gap 0.73 eV, as in HSE06. That is also its band gap, to within 0.02 eV.", "The transition across r²SCAN+rVV10's least direct gap, at a point near k = (0.53, 0.03, −0.02), is weak: its Kane energy 2|p|²/m is 0.02 eV, as a mean over polarisations. The first transition at that point whose mean Kane energy is 1 eV or more lies 1.68 eV higher.", "Direct absorption that is under 1 per μm, but can still matter in a thick piece, begins at the least direct gap of 0.73 eV.", "Some polarisation reaches 1 per μm at 1.19 eV, and at 1.32 eV all of them do, a spread of 0.13 eV. The first polarisation lies at 32° from a and the last at 43° from c, 78° apart.", "Up to 8 eV, the mean ε₂, smoothed by 0.1 eV, has a peak of 18 at 3.3 eV.", "Light of 589 nm lies above the direct gap, so the index there is the real part of a complex one, which we haven't tested and which can change fast with the wavelength. The mean index doesn't rise from 656 nm to 486, where it is 4.39 and 4.28, so it has no Abbe number.", "Sunlight (AM1.5G) offers 60.2 mA/cm² above the band gap of 0.71 eV, of which a film 500 nm thick on a mirror, with no reflection at its front, absorbs 44.0. With only the radiative loss of a perfect absorber with that gap, a film's efficiency would be 17.2%. That is as uncertain as the absorption near the edge.", "The shift exceeds the gap that it corrects, so the strength of the absorption near the edge is uncertain. If p, d or f levels of Te form a band edge, spin–orbit coupling mixes them, which can brighten a weak or forbidden transition, though not one that parity forbids, and can shrink the spread between polarisations.", "The remaining notes are on the crystal's structure and ground state.", "The ground state's band edges weren't searched for again with spin–orbit coupling, so its gap with that may be too wide.", "In r²SCAN+rVV10, a gap as narrow as this crystal's is often half the real one, or less."], "on_the_method": {"known_error": "In our test on pyrite, in which so large a shift was set by d levels, this method put the edge of absorption over 1 eV too high."}}, "run_times": {"this_property": ["HSE06 single point with band energies (22 atoms, 24 k-points, bands at 5 k-points): 45 s on 32 vCPUs (AMD EPYC).", "HSE06 single point (22 atoms, 24 k-points): 35 s on 32 vCPUs (AMD EPYC).", "r²SCAN+rVV10 single point with independent-particle optics (22 atoms, 63 k-points, 282 bands, k·p interpolation between the k-points): 57 s on 16 vCPUs (AMD EPYC).", "r²SCAN+rVV10 single point with independent-particle optics (22 atoms, 63 k-points, 1 k-point for the optics, 39 empty bands): 32 s on 16 vCPUs (AMD EPYC).", "Together these used 66 vCPU-minutes."]}}